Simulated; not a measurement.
{"formula": "K2CaI2Br2", "space_group": "Immm", "property": "effective masses", "method": {"name": "r²SCAN+rVV10 without spin–orbit coupling or phonons, as the bare bands' conductivity masses, averaged over each edge's carriers at 300 K", "program": "The DFT code and BoltzTraP2 26.3.1", "known_error": "In our tests against HSE06 with spin–orbit coupling, r²SCAN's mean masses were 8% off for the electrons of 12 semiconductors and 13% off for the holes of nine, which were mostly too light."}, "notes": ["A carrier's mass is the harmonic mean over directions.", "The distance to the next band is the least at one k-point, among the states within 0.1 eV of the edge.", "Spin–orbit coupling on its heavy atoms can change the masses markedly.", "The remaining notes are on the crystal's structure and ground state.", "The gap of a halide in r²SCAN+rVV10 is typically 25 to 35% too narrow, by our tests.", "With spin–orbit coupling a gap in r²SCAN+rVV10 is usually too narrow, so it needn't be nearer the real one than the gap without."], "structure": {"cell": {"a": 4.317, "b": 7.441, "c": 15.808}, "sites": [["K", "4i", 0, 0, 0.3587], ["Ca", "2b", 0, 0.5, 0.5], ["I", "4j", 0.5, 0, 0.1922], ["Br", "4g", 0, 0.2643, 0]], "relaxed_in": "r²SCAN+rVV10", "starting_structure": "a calculated one from the Alexandria database"}, "values": {"electron_mass_mₑ": 0.56, "electron_masses_by_direction_mₑ": {"along a": 0.32, "along b": 0.71, "along c": 1.2}, "electron_density_of_states_mass_mₑ": 0.59, "effective_density_of_conduction_states_at_300_K_per_cm3": 1.1e+19, "conduction_bottom_at": "Γ", "distance_to_the_next_conduction_band_eV": 0.61, "hole_mass_mₑ": 1.1, "hole_masses_by_direction_mₑ": {"along a": 0.44, "along c": 4.6, "along b": 5.1}, "hole_density_of_states_mass_mₑ": 1.9, "effective_density_of_valence_states_at_300_K_per_cm3": 6.6e+19, "valence_top_at": "Γ", "distance_to_the_next_valence_band_eV": 0.16}, "ground_state": {"method": "r²SCAN+rVV10", "program": "dft", "energy_above_hull_meV_per_atom": 50, "magnetic_order": "none"}, "run_times": {"this_property": ["r²SCAN+rVV10 single point with band energies, 2 runs (7 atoms, 48 k-points): 14 s (bands at 48 k-points) and 21 s (bands at 77 k-points) on 4 vCPUs (Intel Xeon).", "r²SCAN+rVV10 single point with band energies, 4 runs (7 atoms, 48 k-points): from 9 s (bands at 111 k-points) to 14 s (bands at 320 k-points) on 16 vCPUs (Intel Xeon), summing to 46 s.", "BoltzTraP2, band interpolation and Boltzmann transport (7 atoms, 4 bands, 465 irreducible k-points): 14 s on 4 vCPUs (Intel Xeon).", "Together these used 16 vCPU-minutes."]}}